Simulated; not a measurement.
{"material": "amorphous HfAl₂O₅", "defect": "Sn in place of Al", "method": "These results are calculated by density functional theory, in the hybrid HSE06 unless a key names another functional. The film is modelled by 6 periodic cells, with no surface, which were chosen from 8 for a low energy and a wide gap. First the learned potential PET-MAD-S 1.6 quenched them from the melt at about 70 K/ps, with springs to keep hot anions from pairing. r²SCAN then aged each by keeping whichever of over 100 local disturbances lowered it, and r²SCAN+rVV10 relaxed it to zero stress. Plain r²SCAN then relaxed its atoms once more. Each site is a random Al atom of a cell. The film only relaxes about the defect, and isn't melted or annealed with it, so an impurity that was there during growth may be bonded otherwise. Our plane-wave PAW DFT code relaxed each charge at fixed volume and spin, first in r²SCAN (500 eV) from distorted starts and from the neighbouring charges' structures, and then in HSE06 (450 eV) from the best of those, at the k-point (¼, ¼, ¼), with Γ too for the band edges. Spin–orbit coupling and zero-point motion are left out. Charged cells have Kumagai and Oba's correction, and vertical levels that of Gake et al., both in our own code, with the film's dielectric constants from perturbation theory in r²SCAN, at Γ in one to three of its cells.", "known_error": "In our tests, mostly on vacancies, H and main-group guests in oxides and nitrides, a site's thermodynamic level in HSE06 moved by 0.05 eV in VASP at the same structures (root mean square), by 0.2 in a cell four times as large, and by 0.2 with 60% more starts, which moved a mean of six sites by 0.1. Most hardly moved, and a few by 1 eV or more. Those starts moved HSE06's vertical levels by 0.4 eV, and formation energies in both HSE06 and r²SCAN by 0.2, apart from two sites in Si₃N₄. Where we compared them, HSE06's gaps of such cells lay from about 1.5 eV under measured ones (SiO₂ and AlN) to about 1 over (Nb₂O₅), so whether a level near an edge is in a real film's gap isn't settled.", "check_against_measurements": "In HSE06, eleven vertical levels in amorphous oxides were 0.9 eV from measured absorption, photoemission and detrapping energies (root mean square), which misses our bar of 0.6, though an absorption also has the attraction that these leave out. The error in a change was 1.2 eV, against 2.1 for predicting none. HSE06's thermodynamic levels in two silicate glasses failed against redox potentials in melts: under 80% of pairs were in order, and changes were worse than predicting none. A melt compensates each charge and these cells don't, and the errors follow the defect's charge, by about 1 eV for each unit.", "definitions": "A level is the Fermi level at which two relaxed charges are equal in energy, whatever barrier lies between them. A vertical level keeps the atoms of its first charge, and has no attraction between electron and hole. Each method's edges are its own highest filled and lowest empty levels of the same cell with nothing added. They can be tail states, and they and the film's own traps can lie on the miscoordinated atoms that a fast quench leaves. U is the level at which a charge gains an electron less that at which it loses one. It is given only at sites where every carrier is on or beside the defect, and the spin on the Sn changes in both steps with no bond between anions made or broken, so its mean needn't be the difference of the mean levels. A carrier counts as spread if under about half of it lies in a sphere of 15 atoms' volume. So small a cell can't hold a shallow, hydrogen-like state. A state with no unpaired electron is spin-restricted. Each method has its own state of each charge, which is the lowest that it found, except that one with a spread carrier has to be 0.7 eV lower to count, and one with a carrier trapped elsewhere 0.5 eV. Charges that weren't tried can be lower, as the film itself can trap further carriers. A bond is any contact within 0.45 Å of the covalent radii's sum that no third atom bridges at over 80°. Formation energies have the Fermi level at the method's own valence edge, and exchange atoms with grey Sn and fcc Al. They leave out what the glass itself gained, where undoing the defect shows a gain. If the Sn held all the change, its formal valence would be the charge plus 3. An atom's spin or share is that in its Voronoi cell.", "charges_tried": ["+1", "0", "−1"], "site": "6 of 6", "place_angstrom": [6.09, 8.08, 6.47], "bonds_of_the_Al_that_was_there_in_r2scan": "O at 1.78, O at 1.79, O at 1.83, O at 1.95, O at 1.96 Å", "the_host_cells_atoms_by_number_of_bonds_in_r2scan": {"Al": {"4": 12, "5": 16}, "Hf": {"5": 1, "6": 6, "7": 6, "8": 1}, "O": {"2": 1, "3": 59, "4": 10}}, "structure_before_relaxing_made_from_the_r2scan_host": {"lattice_angstrom": [[10.791, 0.1, -0.042], [0.098, 10.955, 0.252], [-0.041, 0.252, 10.757]], "positions_angstrom": {"Al1": [6.26, 1.24, 0.0], "Al2": [2.2, 8.17, 2.0], "Al3": [8.25, 2.68, 8.55], "Al4": [1.73, 4.39, 8.65], "Al5": [5.03, 7.85, 1.93], "Al6": [6.22, 3.87, 6.17], "Al7": [8.32, 8.06, 10.44], "Al8": [5.21, 2.36, 2.54], "Al9": [2.79, 6.66, 9.93], "Al10": [5.79, 10.55, 2.61], "Al11": [7.37, 8.32, 4.0], "Al12": [9.44, 3.88, 0.47], "Al13": [7.8, 1.38, 5.52], "Al14": [8.97, 5.98, 2.09], "Al15": [10.79, 7.15, 8.44], "Al16": [3.87, 10.4, 11.01], "Al17": [1.21, 5.73, 1.28], "Al18": [8.58, 11.52, 2.58], "Al19": [5.78, 8.23, 9.68], "Al20": [8.44, 5.61, 4.8], "Al21": [10.71, 4.69, 6.47], "Al22": [3.26, 4.06, 3.18], "Al23": [4.01, 8.1, 4.74], "Al24": [4.8, 5.66, 8.22], "Al25": [1.66, 9.48, 9.8], "Al26": [0.92, 7.46, 5.62], "Al27": [5.47, 5.59, 3.84], "Hf28": [10.23, 8.89, 2.64], "Hf29": [9.37, 9.44, 5.95], "Hf30": [7.17, 10.64, 8.34], "Hf31": [10.33, 0.57, 7.71], "Hf32": [10.05, 2.88, 3.55], "Hf33": [2.32, 0.38, 2.7], "Hf34": [3.43, 1.25, 8.37], "Hf35": [2.83, 5.14, 5.9], "Hf36": [5.97, 4.76, 0.58], "Hf37": [10.67, 1.09, 0.13], "Hf38": [4.91, 0.54, 5.57], "Hf39": [1.71, 1.91, 5.59], "Hf40": [2.41, 3.09, 0.57], "Hf41": [7.77, 5.65, 8.47], "O42": [0.86, 5.72, 5.5], "O43": [2.72, 6.77, 0.94], "O44": [7.21, 1.45, 9.35], "O45": [5.57, 7.2, 4.8], "O46": [9.09, 5.53, 6.43], "O47": [10.81, 8.14, 6.98], "O48": [5.6, 0.9, 3.52], "O49": [2.68, 7.49, 5.71], "O50": [5.9, 4.79, 9.34], "O51": [7.29, 10.73, 6.12], "O52": [8.58, 4.13, 9.64], "O53": [1.34, 9.62, 2.91], "O54": [8.56, 1.6, 7.09], "O55": [5.67, 6.25, 2.12], "O56": [6.11, 2.66, 1.03], "O57": [10.48, 11.08, 5.95], "O58": [9.45, 4.78, 3.56], "O59": [13.15, 9.38, 0.61], "O60": [-0.23, 8.3, 4.61], "O61": [5.24, 0.49, 7.6], "O62": [3.12, 10.33, 9.27], "O63": [6.23, 6.52, 7.42], "O64": [3.43, 2.3, 2.33], "O65": [1.74, 5.21, 10.32], "O66": [4.63, 0.95, 10.21], "O67": [6.18, 8.89, 2.85], "O68": [10.48, 3.11, 5.49], "O69": [4.88, 9.38, 5.66], "O70": [2.99, 0.43, 4.6], "O71": [7.94, 4.74, 1.31], "O72": [0.72, 7.22, 2.28], "O73": [6.04, 8.93, 8.05], "O74": [3.65, 8.19, 3.02], "O75": [0.9, 1.64, 3.52], "O76": [6.84, 4.92, 4.86], "O77": [8.54, 1.55, 3.9], "O78": [2.66, 2.94, 9.29], "O79": [6.27, 2.23, 5.59], "O80": [9.27, 2.2, 1.54], "O81": [0.21, 5.32, 8.19], "O82": [8.55, 9.76, 3.69], "O83": [9.18, 7.19, 9.13], "O84": [7.08, 11.22, 1.61], "O85": [5.12, 3.91, 3.25], "O86": [10.29, 5.37, 1.04], "O87": [3.62, 1.88, 6.47], "O88": [7.38, 3.86, 7.48], "O89": [9.89, 10.69, 1.68], "O90": [5.02, 8.71, 0.38], "O91": [1.57, 3.71, 6.96], "O92": [3.66, 5.63, 4.08], "O93": [1.4, 7.78, 9.37], "O94": [8.26, 6.88, 3.54], "O95": [2.59, 3.49, 4.71], "O96": [9.1, 9.95, 7.92], "O97": [0.3, 10.55, 9.79], "O98": [7.71, 8.2, 5.74], "O99": [4.42, 7.06, 9.39], "O100": [9.05, 7.74, 1.29], "O101": [0.27, 3.23, 10.95], "O102": [1.8, 1.01, 0.75], "O103": [1.81, 4.34, 2.19], "O104": [6.94, 6.92, 10.24], "O105": [2.96, 5.63, 8.12], "O106": [7.37, 9.47, 10.03], "O107": [9.83, 1.94, 9.12], "O108": [1.49, 0.99, 7.46], "O109": [4.17, 10.64, 2.01], "O110": [4.07, 4.28, 0.65], "O111": [4.7, 4.6, 6.67], "Sn112": [6.09, 8.08, 6.47]}}, "gap_in_hse06_ev": 5.51, "gap_in_r2scan_ev": 4.44, "levels": [{"charges": "+1/0", "above_valence_edge_in_hse06_ev": 3.73, "below_conduction_edge_in_hse06_ev": 1.78, "above_valence_edge_in_r2scan_ev": 2.88}, {"charges": "0/−1", "above_valence_edge_in_hse06_ev": 2.73, "below_conduction_edge_in_hse06_ev": 2.78, "above_valence_edge_in_r2scan_ev": 1.96}, {"charges": "+1/−1", "above_valence_edge_in_hse06_ev": 3.23, "below_conduction_edge_in_hse06_ev": 2.28, "above_valence_edge_in_r2scan_ev": 2.42}], "vertical_levels": [{"from_charge": "+1", "to_charge": "0", "above_valence_edge_in_hse06_ev": 5.54, "below_conduction_edge_in_hse06_ev": -0.03, "notes_on_hse06": ["Here it lies within the conduction band."]}, {"from_charge": "0", "to_charge": "+1", "above_valence_edge_in_hse06_ev": 1.74, "below_conduction_edge_in_hse06_ev": 3.77}, {"from_charge": "0", "to_charge": "−1", "above_valence_edge_in_hse06_ev": 4.76, "below_conduction_edge_in_hse06_ev": 0.75}, {"from_charge": "−1", "to_charge": "0", "above_valence_edge_in_hse06_ev": 1.08, "below_conduction_edge_in_hse06_ev": 4.43}], "u_by_charge_in_hse06_ev": {"0": -0.99}, "states_in_hse06": [{"charge": "+1", "unpaired_electrons": 0, "lowest_of_the_charges_tried_at_fermi_levels": "below 3.23 eV", "formation_energy_in_r2scan_ev": 2.9, "correction_included_in_hse06_ev": 0.32, "bonds_of_the_added_Sn": "O at 1.93, O at 1.96, O at 2.00, O at 2.02, O at 2.04 Å", "unpaired_electrons_tried_in_either_method": [0], "starts": {"HSE06": 1, "r²SCAN": 7}, "largest_force_ev_per_angstrom": 0.024, "relaxed_positions_of_atoms_that_moved_over_0.15_angstrom": {"Al11": [7.57, 8.39, 3.81], "Al23": [3.86, 8.09, 4.7], "O45": [5.37, 7.15, 4.83], "O54": [8.44, 1.49, 7.14], "O69": [4.69, 9.45, 5.58], "O73": [5.95, 9.03, 8.17], "O98": [7.78, 8.16, 5.57]}}, {"charge": "0", "unpaired_electrons": 1, "carriers": "on or beside the defect", "formation_energy_in_r2scan_ev": 5.79, "bonds_of_the_added_Sn": "O at 1.96, O at 2.02, O at 2.03, O at 2.18, O at 2.23 Å", "atoms_with_most_spin": [{"atom": "Sn112", "spin": 0.41}, {"atom": "O69", "spin": 0.11, "from_the_added_atom_angstrom": 2.2, "bonds": "Al at 1.82, Hf at 2.11, Sn at 2.18 Å"}, {"atom": "O45", "spin": 0.11, "from_the_added_atom_angstrom": 2.2, "bonds": "Al at 1.83, Al at 1.86, Al at 1.99, Sn at 2.23 Å"}], "other_minima": [{"uncorrected_energy_over_this_in_hse06_ev": 0.2, "unpaired_electrons": 1}], "unpaired_electrons_tried_in_either_method": [1], "starts": {"HSE06": 2, "r²SCAN": 11}, "largest_force_ev_per_angstrom": 0.034, "relaxed_positions_of_atoms_that_moved_over_0.15_angstrom": {"Hf41": [7.92, 5.59, 8.54], "O45": [5.64, 7.29, 4.44], "O63": [6.38, 6.37, 7.57], "O67": [6.24, 8.93, 2.71], "O69": [4.77, 9.53, 5.35], "O73": [5.97, 9.02, 8.21], "Sn112": [5.79, 8.01, 6.54]}}, {"charge": "−1", "unpaired_electrons": 0, "carriers": "on or beside the defect", "lowest_of_the_charges_tried_at_fermi_levels": "above 3.23 eV", "formation_energy_in_r2scan_ev": 7.75, "correction_included_in_hse06_ev": -0.06, "bonds_of_the_added_Sn": "O at 2.01, O at 2.03, O at 2.10, O at 2.50, Al at 2.66 Å", "unpaired_electrons_tried_in_either_method": [0, 2], "starts": {"HSE06": 1, "r²SCAN": 29}, "largest_force_ev_per_angstrom": 0.023, "relaxed_positions_of_atoms_that_moved_over_0.15_angstrom": {"Al7": [8.41, 8.23, 10.42], "Al10": [5.65, 10.51, 2.97], "Al18": [8.5, 11.43, 2.68], "Al19": [5.7, 8.08, 9.8], "Al23": [4.11, 8.24, 4.58], "Al24": [4.86, 5.54, 8.29], "Al27": [5.51, 5.62, 3.7], "Hf30": [7.25, 10.73, 8.44], "Hf38": [4.92, 0.71, 5.52], "Hf41": [7.89, 5.67, 8.59], "O45": [5.67, 7.29, 4.31], "O48": [5.59, 1.13, 3.56], "O49": [2.72, 7.72, 5.51], "O55": [5.65, 6.24, 1.95], "O63": [6.33, 6.4, 7.56], "O67": [6.38, 8.93, 2.58], "O69": [4.98, 9.85, 4.61], "O70": [2.92, 0.56, 4.64], "O73": [6.22, 8.98, 8.42], "O74": [3.69, 8.15, 2.87], "O84": [6.97, 11.26, 1.8], "O85": [5.14, 3.99, 3.01], "O88": [7.52, 3.91, 7.49], "O104": [7.04, 7.05, 10.26], "O106": [7.78, 9.82, 10.16], "O110": [4.01, 4.25, 0.45], "Sn112": [5.76, 8.13, 6.66]}}]}